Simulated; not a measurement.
{"step": "MoBr2* + H* → MoBr* + HBr*", "face": "Mo(321)", "about": "Part of a network of reactions for the thermal atomic layer deposition of Mo on itself. The slab was cut from the crystal at rev-vdW-DF2's lattice (a = 3.149 Å), and is 8.2 Å thick, with its lowest 45% of atoms held. It has narrow (110) terraces, between close-packed steps. In rev-vdW-DF2's tests of this slab with Cl, CO and an adatom, a finer k-mesh than the energies' moved an energy of adsorption by up to 0.02 eV (0.9%), a wider cell (where the site was the same) by 0.010 eV (0.5%), and more held layers by 0.007 eV (0.4%), where the percentages are of those energies' mean size.", "method": "Plane-wave PAW DFT in our DFT code. rev-vdW-DF2 made the structures and vibrations, from starts that learned potentials proposed, and r²SCAN+rVV10, optB88-vdW and RPBE are single points on those structures. optB88-vdW is close kin to rev-vdW-DF2, so their agreement shows little, and RPBE has no dispersion, so it binds large fragments too weakly. A star marks what is adsorbed. Each fragment is alone in its cell on a clean face, where a film that grows is crowded and rough. Energies are electronic, with no zero-point energy unless they say so. The slab is Mo66, with its lowest 30 atoms held, in a cell of 1.11 nm² by 27.5 Å, with a dipole correction. Its k-mesh is 2×2 shifted for structures and 3×3 for energies, which are extrapolated from a Gaussian smearing of 0.2 eV. Each energy had a search for lower electronic states. rev-vdW-DF2's also tested for a magnet, and the other methods have spin only where it found one. Wavenumbers are with the slab held still, so by the reduced mass the stretch of a bond to one of its atoms is too low, by up to about half where that atom is much the lighter. Reactants and products are each at their lowest found, and apart, from runs that aren't among those timed here. Atoms count as bonded within 1.22 times the sum of their covalent radii plus 0.1 Å, and hollows of different stacking aren't told apart.", "search": "The learned potential PET-MAD began 36 scans and 80 guesses with the bonds half made, and refined the lowest, which it also tried at 24 other places. Another learned potential climbed from 32 copies of the lowest tops. DFT tried 1 of the lowest paths, and a lower one may exist. Moves between sites and conformers are taken to be faster than the step. One calculator jumped between all these structures, which is the likely cause of any warning on its trajectory's energy.", "known_errors": ["Against 15 barriers of small molecules on Ru, Rh, Ir and NiAl, derived from measurements (three are those of functionals that match molecular beams, one of them RPBE), the mean absolute error was 0.41 eV (46% of the mean size) in rev-vdW-DF2, 0.50 (55%) in r²SCAN+rVV10, 0.35 (39%) in optB88-vdW and 0.16 (18%) in RPBE. On average rev-vdW-DF2 put the 7 from the gas 0.56 eV (77%) too low, the 5 splittings on the surface 0.29 eV (31%) too low and the 3 recombinations 0.28 eV (22%) too high. In rev-vdW-DF2, 29 differences between them of over 0.2 eV (0.87 on average) were 58% off, and 86% had the right sign. So rev-vdW-DF2 missed our pass mark (0.2 eV and 25%, with differences under 50% off and 85% right in sign). RPBE met it. Trends between faces are barely tested. No measured case had a halogen, a precursor or a large ligand, or was on Mo or a silicide.", "In all 26 whole reactions that were checked against tabulated enthalpies (of metal halides, carbonyls and RuO₄), all four methods put the way from the gaseous precursor to the film too far uphill, by a mean 1.6 to 1.9 eV a molecule (47% to 57% of the mean size). Their spread doesn't show this error, and how it's shared among the steps is unknown.", "A random 162 steps were searched again on PET-MAD alone, about three times as hard and from another seed. In rev-vdW-DF2 its top was over 0.1 eV lower (about 14% of a typical barrier) in 24, and that much higher in 11. Only 10 of the lower ones were converged saddles that lead to the products, and those were at most 0.5 eV lower.", "As a test of the program alone, VASP made r²SCAN+rVV10 single points on the same structures for 1099 steps of smaller fragments without spin. Its barriers differed from our DFT code's by a mean 0.004 eV (0.6% of their mean size), and by at most 0.03."], "outcome": "On the lowest proposed path DFT couldn't converge this step's saddle, so the barrier is only an estimate, which may be too high or too low. The top is no stationary point: DFT relaxed it with its reacting coordinates held where PET-MAD's path was highest, and with springs on any other bond within the adsorbate that was about to part. ", "reaction_energy_eV": {"rev-vdW-DF2": 2.45, "r²SCAN+rVV10": 2.64, "optB88-vdW": 2.49, "RPBE": 2.35, "range": "0.29 eV, 12% of their mean size (0.19 eV without RPBE)", "signs": "agree"}, "in_rev-vdW-DF2": {"apart": {"MoBr2*": "Mo to 6 Mo; Br to 1 Mo; Br to 2 Mo", "H*": "H to 2 Mo", "MoBr*": "Mo to 6 Mo; Br to 2 Mo", "HBr*": "Br to 2 Mo"}, "at_the_top": {"bonds_to_the_slab_Å": {"Mo1–Mo(s)": [2.49, 2.5, 2.6, 2.89, 3.16, 3.22], "Br2–Mo(s)": [2.73, 2.73, 3.01], "Br3–Mo(s)": [2.63, 2.8]}, "own_bonds_Å": {"Mo1–Br2": 3.04, "Mo1–Br3": 2.8}, "bader_charge_e": -0.94, "bader_charges_e": {"Mo1": 0.14, "Br2": -0.55, "Br3": -0.54, "H4": -0.0}, "work_function_eV": {"clean": 4.45, "with_it": 4.43}, "d_band_centre_of_the_bonded_atoms_when_clean_eV": -0.18, "moment_of_the_cell_μB": 0.99, "largest_move_of_a_slab_atom_Å": 0.1, "wavenumbers_cm-1": "73i 16 17 28 56 67 73 102 123 141 160 202", "structure_Å": "Mo1 0.00 0.00 0.76; Br2 2.48 1.34 1.90; Br3 0.42 -2.38 2.18; H4 2.36 -3.55 5.49; Mo(s) -1.12 0.38 -1.43; Mo(s) 0.92 -1.55 -1.51; Mo(s) -0.18 2.79 -0.71; Mo(s) 1.83 0.86 -0.71; Mo(s) -1.12 -2.24 0.04; Mo(s) -3.10 -0.44 0.04; Mo(s) 2.78 3.33 0.05; Mo(s) 4.82 1.37 0.00; Mo(s) 0.87 -4.16 0.07"}}, "run_times": ["a search for a fragment's poses with the learned potential PET-MAD (69 atoms): 280 s on 16 vCPUs (AMD EPYC).", "a search for a step's saddles with the learned potential PET-MAD (70 atoms): 1,462 s on 16 vCPUs (Intel Xeon).", "rev-vdW-DF2 search for a saddle and its ends in our DFT code, with the learned potential PET-MAD choosing the steps (70 atoms): 1,988 s on 16 vCPUs (AMD EPYC).", "rev-vdW-DF2 relaxation of a slab in our DFT code (66 atoms): 29 s on 16 vCPUs (AMD EPYC).", "rev-vdW-DF2 single point on a slab in our DFT code, with a search for lower electronic states, 3 runs (66 to 70 atoms): 27 to 646 s each on 16 vCPUs (AMD EPYC, Intel Xeon).", "r²SCAN+rVV10 single point on a slab in our DFT code, with a search for lower electronic states, 2 runs (66 to 70 atoms): 185 to 3,881 s each on 16 vCPUs (AMD EPYC, Intel Xeon).", "optB88-vdW single point on a slab in our DFT code, with a search for lower electronic states, 2 runs (66 to 70 atoms): 40 to 441 s each on 16 vCPUs (AMD EPYC).", "RPBE single point on a slab in our DFT code, with a search for lower electronic states, 2 runs (66 to 70 atoms): 35 to 211 s each on 16 vCPUs (AMD EPYC).", "searches for saddles and their ends with a learned potential, and not DFT (70 atoms): 8 s on one shared H100.", "rev-vdW-DF2 force constants of an adsorbate by finite differences in our DFT code (70 atoms): 1,793 s on 16 vCPUs (Intel Xeon)."]}